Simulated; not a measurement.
{"film": "amorphous In–Zn oxide (In:Zn = 1:1)", "defect": "one N in place of an O", "series": "N atoms in place of O in amorphous In–Zn oxide (In:Zn = 1:1), from site to site", "method": "Plane-wave PAW DFT in our DFT code, at the one k-point (¼, ¼, ¼) and at the film's own fixed lattice. r²SCAN found the structures, with the middle of a smooth cutoff at 330 eV in the searches and then at 540 eV. HSE06, DD-PBE0 and HISS are single points at those structures, at 510 eV. DD-PBE0 has 1/ε∞ = 0.248 of exact exchange, by the film's calculated ε∞, and HISS is a double range-separated hybrid. An even number of electrons was relaxed without spin, and then tested for a lower magnetic state in r²SCAN, but not in the hybrids. \"HSE06, relaxed\" is no single point, but has each structure converged again in HSE06. At each charge DFT relaxed starting structures about the site. Where a first round of those gave a form of the wanted sort, with an even number of electrons, a learned potential proposed more. The lowest form of that sort was taken, which needn't be the lowest in the cell. Where hops were searched, it then settled, step by step, into any lower minimum that it reaches with its charge kept, either over less than 0.2 eV or, if that minimum is no hop away, by a way no higher than its lowest hop. The film wasn't annealed about it. At −1 it's the ion N³⁻ at the chosen O's site, or within 2.5 Å of it. At 0 that N has one hole, and at +1 it's bonded to a neighbouring O, wherever the two then lie. A lone N with two holes, or one that is bonded to several O, wasn't searched. A single hole counts as trapped if two atoms have at least 0.45 of its spin in r²SCAN, by Hirshfeld's moments. r²SCAN tends to spread a hole, and to distort the film too little about it. It may find none where a hybrid would, and the hybrids' single points may bind one too weakly. That, or a missed form, would make the correlation energy U too low. A formation energy has the Fermi level at the same method's conduction edge, counts N from ½N₂ and O from ½O₂ at rest, and has Kumagai and Oba's correction for a charge's images. A level (q/q′) is the Fermi level at which those charges' lowest forms tie. Unless they say otherwise, levels are counted from the same method's conduction edge in the perfect cell, with its atoms at rest, so a positive one is in the band. The valence edge is that cell's highest filled level, and a level under it means that the holes would rather be in the band. Two charges' forms may lie at different places, and what is calculated from both then includes the energy of that move. The edges are from a 2×2×2 mesh through Γ. Electrons that spread over more than a quarter of the atoms are the band's, and give no value. Atoms' charges and spins, lengths and harmonic wavenumbers are r²SCAN's, the last with all but the defect's own atoms held. A free energy adds the ideal gases, those atoms' modes and an O₂'s spin states, less the chosen O's three modes for each O of the film that those atoms include or replace, and no other change in the film's vibrations or edges. To see whether the glass itself had relaxed, each of r²SCAN's forms was undone and relaxed, which can miss a gain. A form one hop away wasn't, and may include one. It's the end of a hop that was recorded, and others may end lower. In, Ga and Zn count as bonded to O, F or N within 2.65, 2.35 and 2.5 Å, and to Cl within 0.35 more. Two anions are bonded within 2.1 Å, or 2.3 with Cl. A metal's count of O leaves out an added O₂. Its bond to O is broken or made if it passes that length by 0.15 Å on both sides. Coordinates are in Å from the middle of the defect's anions, or from the O that has most of a lone hole, as are a form's distances to the chosen site and to other forms. The film's change leaves out any atom that is added or taken out, with its bonds.", "film's_making": "The film is modelled by 7 cubic, periodic and stoichiometric cells of 162 atoms, with no surface and no hydrogen of their own. A learned potential cooled each from a melt, at 10 K/ps from 1,900 to 700 K, at no pressure. 5 more of this film's cells were dropped for beginning to crystallise. r²SCAN relaxed the cells to zero pressure, though a cube keeps a shear stress of about 1 GPa, and aged them: it put a vacancy (neutral, and +2) or a proton at each O, or a hydride beside each metal atom, relaxed, undid that and relaxed again, and kept any form that was over 0.04 eV lower with no O–O or metal–metal bond. A wider search can still find lower ones. A sputtered or ALD film isn't made so, and its structure may differ.", "known_errors": "At 30 sites of ten such defects in three compositions, r²SCAN's search was repeated with up to twice the starts and other random shakes. Of their 55 forms, 51 kept their energy within 0.05 eV. The other four differed by 0.3 to 0.5 eV (20 to 35% of r²SCAN's mean gap), two each way, so a search can miss a lower form. In cells four times as large, relaxed again in r²SCAN at the lower cutoff and with no new search, 55 formation energies moved by 0.13 eV, and 39 levels by 0.12 (root mean squares; both about 9% of that gap). Those of charged added O, of two holes and of two trapped electrons moved by up to 0.5. At the same structures, 16 r²SCAN levels differed in VASP by 0.04 eV, and 47 formation energies by 0.08 (root mean squares; 3 and 6% of that gap). From each method's conduction edge, 27 two-electron levels of added O, and of N, F or Cl in an O's place, lay on average 0.60 eV higher in r²SCAN than in the RPA with G₀W₀'s edge, and 0.42 higher in HSE06 (20 and 14% of G₀W₀'s gap). DD-PBE0's and HISS's differed from the RPA's by 2 and 4% of it (root mean squares).", "lab_check": "No energy or level of this defect in an amorphous film was compared with a measurement, so those and their trends with composition are unchecked. In crystals, the enthalpies of making Zn₃N₂, GaN and InN from their metals' oxides and N₂, with O₂ given off, were compared with measured ones, at 298 K and with r²SCAN's harmonic modes. HSE06's were 8% too low (0.39 eV for each N; a root mean square), which misses our bar of 0.2 eV, DD-PBE0's 8%, r²SCAN's 6% and HISS's 3%. HSE06's changes between metals were off by 22% of the measured changes, within our bar of 50%. In crystalline ZnO, the (0/−1) level's depth under the conduction edge was compared with a measured optical threshold. HSE06's was 45% too shallow (0.95 eV), which misses our bar of 0.3 eV, r²SCAN's 72%, DD-PBE0's 30% and HISS's 27%, though a threshold can overstate a level's depth. There HSE06 puts most of the neutral form's hole on N, as is observed. The level's change between oxides is unchecked. HSE06's gap of amorphous InGaZnO₄ is 21% under measured ones, and DD-PBE0's and HISS's are 8 to 9% over.", "cell": {"atoms": "In36 Zn36 O90", "side_Å": 12.79, "film's_density_g/cm³": 6.32}, "site": "cell 5, site 97 (In2Zn2), an O that was chosen at random, apart from its cell's others", "that_O_in_the_perfect_film": {"its_metals_(and_how_many_O_each_has)": "Zn at 1.96 Å (4 O), In at 2.09 Å (4 O), In at 2.14 Å (6 O), Zn at 2.22 Å (5 O)", "Bader_charge_e": -1.29, "electron's_potential_energy_over_the_mean_at_O_eV": 0.11, "atoms_within_3.5_Å_of_it_xyz": "O 0.00 0.00 0.00; Zn -1.07 0.03 -1.63; In 1.11 -1.61 0.75; In -0.55 1.57 1.35; Zn 1.27 1.33 -1.24; O 1.33 2.44 0.34; O -1.83 2.24 -0.19; O 2.37 -0.14 -1.74; O -2.24 0.29 1.90; O 2.67 -0.36 1.24; O -2.22 -2.02 -0.06; O -0.19 1.66 -2.58; O 1.11 -2.80 -0.95; O -0.53 -1.47 -2.84; O 0.84 1.24 3.05"}, "cell's_gap_eV": {"r²SCAN": 0.99, "HSE06": 2.07, "DD-PBE0": 2.74, "HISS": 2.95, "HSE06, relaxed": 2.12}, "calculated_static_permittivity_in_the_correction": 14.6, "charges": [{"charge": "+1", "starting_structures": "33", "it_is": "N bonded to an O", "bonds": ["O–N at 1.516 Å"], "its_anions": [{"atom": "O", "its_metals_(and_how_many_O_each_has)": "Zn at 1.95 Å (5 O), In at 2.14 Å (5 O), In at 2.54 Å (5 O)", "Bader_charge_e": -0.91}, {"atom": "N", "its_metals_(and_how_many_O_each_has)": "Zn at 1.99 Å (3 O), In at 2.15 Å (5 O), In at 2.25 Å (5 O)", "Bader_charge_e": -0.84}], "from_the_chosen_site_Å": 2.44, "film's_change": {"furthest_move": "O by 1.14 Å", "move_over_0.5_Å": "3 O, 2 In and 1 Zn", "bonds_broken": "5 In–O and 2 Zn–O", "bonds_made": "5 In–O and 2 Zn–O"}, "atoms_within_3.5_Å_xyz": "O -0.10 0.74 -0.10; N 0.10 -0.74 0.10; In 1.31 -0.20 1.79; Zn -1.99 1.20 0.00; Zn 0.67 -1.56 -1.62; In -1.84 -1.89 0.01; In 0.55 1.80 -1.85; O 1.53 0.04 -2.51; O -1.82 1.29 2.10; O 3.01 0.58 0.53; O -1.34 -1.82 -2.19; O -1.43 1.57 -2.41; O -3.32 -0.22 -0.13; Zn 3.09 -0.10 -1.27; O 0.22 -1.66 2.91; O 1.51 1.89 2.41", "its_own_atoms'_wavenumbers_cm⁻¹": [794, 596, 523, 438, 330, 253], "highest_filled_Kohn–Sham_level,_where_it's_over_the_valence_edge_and_lies_at_the_defect,_from_the_conduction_edge_eV": {"r²SCAN": -0.75, "HSE06": -1.7, "DD-PBE0": -2.37, "HISS": -2.56, "HSE06, relaxed": -1.65}, "formation_energy_eV": {"r²SCAN": 4.72, "HSE06": 4.83, "DD-PBE0": 5.14, "HISS": 5.55, "HSE06, relaxed": 4.9}, "of_which_the_images'_correction_in_r²SCAN_eV": 0.08, "to_add_for_a_free_energy_eV": {"against": "1 bar of N₂ and 0.2 bar of O₂"}}, {"charge": "0", "starting_structures": "7, of which 1 shared their charge with a band, or had no bond to hold it", "its_anions": [{"atom": "N", "its_metals_(and_how_many_O_each_has)": "Zn at 1.95 Å (3 O), In at 2.12 Å (3 O), In at 2.15 Å (5 O)", "Bader_charge_e": -1.13, "spin": 0.77}], "atoms_with_at_least_0.1_of_the_hole's_spin": [{"atom": "N", "its_metals_(and_how_many_O_each_has)": "Zn at 1.95 Å (3 O), In at 2.12 Å (3 O), In at 2.15 Å (5 O)", "Bader_charge_e": -1.13, "spin": 0.77, "is_the_defect's_own_atom": true}], "from_the_chosen_site_Å": 0.17, "film's_change": {"furthest_move": "Zn by 0.24 Å"}, "atoms_within_3.5_Å_xyz": "N 0.00 0.00 0.00; Zn -0.88 0.15 -1.73; In 1.24 -1.57 0.70; In -0.45 1.68 1.28; Zn 1.47 1.61 -1.45; O -2.18 0.40 1.79; O -2.12 -1.94 -0.13; O 1.44 2.52 0.24; O -1.72 2.46 -0.23; O 2.79 -0.27 1.16; O 2.43 -0.01 -1.81; O 1.23 -2.73 -1.04; O -0.09 1.80 -2.68; O -0.41 -1.37 -2.96; In -1.96 -1.87 2.06; O 0.96 1.36 2.99; O 0.15 -2.93 1.85", "formation_energy_eV": {"r²SCAN": 4.51, "HSE06": 4.58, "DD-PBE0": 4.58, "HISS": 4.64, "HSE06, relaxed": 4.58}}, {"charge": "−1", "starting_structures": "25", "it_is": "a nitride ion", "its_anions": [{"atom": "N", "its_metals_(and_how_many_O_each_has)": "Zn at 1.88 Å (3 O), Zn at 2.00 Å (3 O), In at 2.07 Å (3 O), In at 2.09 Å (5 O)", "Bader_charge_e": -1.52}], "from_the_chosen_site_Å": 0.07, "film's_change": {"furthest_move": "Zn by 0.53 Å", "move_over_0.5_Å": "1 Zn", "bonds_broken": "1 Zn–O", "bonds_made": "1 Zn–O"}, "atoms_within_3.5_Å_xyz": "N 0.00 0.00 0.00; Zn -1.23 -0.37 -1.37; Zn 1.09 1.13 -1.23; In 1.12 -1.60 0.69; In -0.54 1.55 1.30; O 1.46 2.47 0.23; O -2.32 0.32 1.84; O -2.20 -2.03 -0.15; O -1.79 2.43 -0.17; O 2.75 -0.40 1.21; O 2.43 -0.14 -1.81; O 1.16 -2.83 -1.02; O -0.52 -1.49 -2.89; O 0.02 1.89 -2.74; O 0.88 1.24 3.03; In -2.01 -1.95 2.05", "its_own_atoms'_wavenumbers_cm⁻¹": [664, 640, 473], "highest_filled_Kohn–Sham_level,_where_it's_over_the_valence_edge_and_lies_at_the_defect,_from_the_conduction_edge_eV": {"r²SCAN": -0.26, "HSE06": -1.14, "DD-PBE0": -1.81, "HISS": -1.9, "HSE06, relaxed": -1.22}, "formation_energy_eV": {"r²SCAN": 4.62, "HSE06": 4.39, "DD-PBE0": 4.11, "HISS": 4.16, "HSE06, relaxed": 4.34}, "of_which_the_images'_correction_in_r²SCAN_eV": 0.11, "to_add_for_a_free_energy_eV": {"against": "1 bar of N₂ and 0.2 bar of O₂", "100 °C": -0.04}}], "between_the_charges'_forms_in_r²SCAN_Å": {"+1 and 0": 2.4, "+1 and −1": 2.4, "0 and −1": 0.1}, "levels_from_the_conduction_edge_eV": {"(+1/−1)": {"r²SCAN": -0.05, "HSE06": -0.22, "DD-PBE0": -0.52, "HISS": -0.7, "HSE06, relaxed": -0.28}, "(+1/0)": {"r²SCAN": -0.21, "HSE06": -0.25, "DD-PBE0": -0.56, "HISS": -0.91, "HSE06, relaxed": -0.32}, "(0/−1)": {"r²SCAN": 0.11, "HSE06": -0.19, "DD-PBE0": -0.47, "HISS": -0.48, "HSE06, relaxed": -0.24}}, "those_levels_over_the_valence_edge_eV": {"(+1/−1)": {"r²SCAN": 0.94, "HSE06": 1.85, "DD-PBE0": 2.22, "HISS": 2.26, "HSE06, relaxed": 1.84}, "(+1/0)": {"r²SCAN": 0.78, "HSE06": 1.81, "DD-PBE0": 2.18, "HISS": 2.05, "HSE06, relaxed": 1.8}, "(0/−1)": {"r²SCAN": 1.1, "HSE06": 1.88, "DD-PBE0": 2.26, "HISS": 2.47, "HSE06, relaxed": 1.88}}, "correlation_energy_U,_the_second_electron's_level_less_the_first's_eV": {"r²SCAN": 0.32, "HSE06": 0.07, "DD-PBE0": 0.09, "HISS": 0.42, "HSE06, relaxed": 0.08}, "stablest_of_these_charges_at_the_conduction_edge,_before_any_hop": {"r²SCAN": "0", "HSE06": "−1", "DD-PBE0": "−1", "HISS": "−1", "HSE06, relaxed": "−1"}, "those_methods_agree_on_it": false, "formation_energy_of_this_site's_bare_vacancy,_before_any_settling_elsewhere,_by_charge_eV": {"+2": {"r²SCAN": 2.25, "HSE06": 2.45, "DD-PBE0": 3.06, "HISS": 3.69, "HSE06, relaxed": 2.55}, "0": {"r²SCAN": 3.46, "HSE06": 3.22, "DD-PBE0": 3.25, "HISS": 3.76, "HSE06, relaxed": 3.22}}, "energy_of_filling_it_from_½N₂,_with_electrons_at_the_conduction_edge_eV": {"from charge 0 to −1": {"r²SCAN": 1.16, "HSE06": 1.17, "DD-PBE0": 0.86, "HISS": 0.4, "HSE06, relaxed": 1.12}, "from charge +2 to −1": {"r²SCAN": 2.37, "HSE06": 1.94, "DD-PBE0": 1.05, "HISS": 0.47, "HSE06, relaxed": 1.79}}, "notes": ["At charge +1, the film doesn't go back once the defect is undone, but in r²SCAN stays 0.24 eV over where it began.", "At charge −1, in r²SCAN, the highest filled level lies over the conduction edge or within 0.3 eV of it, so in a larger cell the band may take its electrons."], "note_on_the_runs": "A run of rough relaxations has up to four, with the time of all and the steps of the longest.", "run_times": ["rough r²SCAN relaxations of a search, in our DFT code, 32 runs (162 atoms): 71 to 1,286 s each on 4 vCPUs (AMD EPYC, Intel Xeon).", "relaxations with a learned potential, and not DFT, 2 runs (162 atoms): 7 to 8 s each on one shared H100.", "r²SCAN relaxation and single point, in our DFT code, 4 runs (162 atoms): 145 to 252 s each on 8 vCPUs (AMD EPYC).", "single points in HSE06, DD-PBE0, HISS, with the search for lower states, in our DFT code, 3 runs (162 atoms): 47 to 92 s each on one H100.", "HSE06 relaxation and single point, in our DFT code, 3 runs (162 atoms): 28 to 58 s each on one H100.", "r²SCAN force constants by finite differences, in our DFT code, 3 runs (162 atoms): 159 to 519 s each on 8 vCPUs (AMD EPYC, Intel Xeon).", "the molecule N₂ in each method, with its modes, in our DFT code (2 atoms): 198 s on 8 vCPUs (Intel Xeon).", "the molecule O₂ in each method, in our DFT code (2 atoms): 44 s on one H200.", "rough r²SCAN relaxations of a search, in our DFT code (162 atoms): 44 s on 8 vCPUs (AMD EPYC).", "r²SCAN relaxation and single point, in our DFT code (162 atoms): 14 s on one H200.", "single points in HSE06, DD-PBE0, HISS, with the search for lower states, in our DFT code (162 atoms): 38 s on one H200.", "HSE06 relaxation and single point, in our DFT code (162 atoms): 26 s on one H200.", "single points in r²SCAN, HSE06, DD-PBE0, HISS, with the search for lower states, in our DFT code (162 atoms): 119 s on one H200.", "single points in HSE06, with the search for lower states, in our DFT code (162 atoms): 34 s on one H200."]}